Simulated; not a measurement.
{"formula": "La2Rh2Ga", "space_group": "C2/c", "property": "Bader charges", "method": {"name": "r²SCAN, with Bader's analysis of the density", "program": "our DFT code", "known_error": "In our tests on over 100 crystals, our DFT code's and VASP's mean charges of an element differed by 0.01 e in the median, and by about 0.3 e at most, in perchlorates, where our DFT code's match a calculation with all the electrons."}, "notes": ["A Bader charge is not an oxidation state: in a salt it's usually smaller, and in an alloy it also counts how the atoms share the space.", "Our own script averages the atoms' charges, and gives any maximum of the density on a bond between two like atoms of a non-metal or metalloid to those atoms.", "Electrons between the atoms, as in an electride, count as an atom's unless the density has a maximum there."], "values": {"mean_charges_e": {"La": 1.33, "Rh": -1.19, "Ga": -0.28}, "mean_basin_volumes_Å3": {"La": 22.3, "Rh": 22.9, "Ga": 19.8}}, "structure": {"cell": {"a": 10.199, "b": 5.664, "c": 7.926, "beta": 105.82}, "sites": [["La", "8f", 0.1465, 0.1545, 0.1488], ["Rh", "8f", 0.13, 0.3646, 0.5106], ["Ga", "4e", 0, 0.6348, 0.25]], "relaxed_in": "r²SCAN", "starting_structure": "a calculated one from the Alexandria database"}, "ground_state": {"method": "r²SCAN", "program": "our DFT code", "energy_above_hull_meV_per_atom": 2, "magnetic_order": "none"}, "run_times": {"this_property": ["Our DFT code, r²SCAN single point with Bader charges (10 atoms, 400 k-points): 13 s on 16 vCPUs (AMD EPYC)."]}}